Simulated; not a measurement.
{"formula": "Zn2SeS", "space_group": "R3m", "property": "self-trapping of a carrier as a small polaron", "of": {"carrier": "hole"}, "method": {"name": "r²SCAN supercell at one k-point, searched from several distortions in PBEsol, with the carrier's self-interaction avoided by taking its energy from an orbital of the distorted, neutral cell and its forces from a run with a twentieth of it", "program": "VASP 6.6.1, with our DFT code for the permittivities", "known_error": "In 34 cases in oxides and halides, of which only three were free holes, it agreed with measurement on whether a carrier traps itself."}, "notes": ["The remaining notes are on the crystal's structure and ground state.", "The gap in r²SCAN is typically 20 to 30% too narrow, by our tests."], "caution": "Some of these results are doubtful; see the notes after them.", "structure": {"cell": {"a": 3.908, "c": 19.163}, "sites": [["Zn", "3a", 0, 0, 0], ["Zn", "3a", 0, 0, 0.4926], ["Se", "3a", 0, 0, 0.6207], ["S", "3a", 0, 0, 0.1216]], "relaxed_in": "r²SCAN", "starting_structure": "a calculated one from the Materials Project"}, "values": {"trapping_energy_eV": 0.0}, "ground_state": {"method": "r²SCAN", "program": "our DFT code", "energy_above_hull_meV_per_atom": 13, "magnetic_order": "none"}, "notes_on_the_results": {"notes": ["The supercell has 48 atoms, and its images lie 10.3 Å apart. In that cell, at one mean-value k-point, away from Γ, VASP relaxed six starting distortions with PBEsol, in which none bound the hole, and then the likeliest of them with r²SCAN. In r²SCAN, at that k-point, the undistorted cell's highest filled orbital is 54% on Se, 24% on Zn and 22% on S, counting only what lies within spheres about the atoms.", "No self-trapped hole was found. From the likeliest starting structure it spread too far to count as localised in both functionals, even when the forces that it exerts on the atoms were artificially increased. So the trapping energy is given as 0. A large polaron, wider than the cell, isn't ruled out.", "A starting distortion around a single atom was calculated for Se, Zn and S. The valence-band top is mixed with Zn's 3d levels, which r²SCAN puts too high. That favours a free hole, so a hole that would trap itself may have been missed.", "Another form of this crystal is 3 meV per atom lower, so this one may be unstable to a distortion that this supercell can't hold."]}, "run_times": {"this_property": ["Our DFT code, r²SCAN single point (4 atoms, 108 k-points): 5 s on 4 vCPUs (AMD EPYC).", "Our DFT code, r²SCAN DFPT Γ-point phonons, permittivity and Born charges with their ground state (4 atoms, 196 k-points, further k-points of its own for the field's response): 41 s on 4 vCPUs (AMD EPYC)."]}}